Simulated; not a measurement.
{"formula": "ScGe", "space_group": "Cmcm", "property": "optical response and colour of a metal", "method": {"name": "r²SCAN", "program": "dft", "known_error": "In our tests on 21 metals, its reflectance near 633 nm missed the measured one by 4 percentage points in the median, but by 19 to 28 in copper, TiN and AuAl₂, and in an earlier test by 38 in VN."}, "notes": ["The spectrum is that of independent particles, without local fields or spin–orbit coupling. The free electrons' damping isn't calculated, but taken as 0.1 eV. The transitions between bands are smeared by 0.1 eV, and their lifetimes, which would smooth peaks and dips, are left out.", "A reflectance is a flat surface's at normal incidence, and the colour is that of its mirror reflection in daylight. They and ε are means over polarisations. The film is free-standing and has that mean ε, and the sunlight is AM1.5G. The sphere is far smaller than the wavelength, and a value for a range is a mean over photon energy. The dip is the lowest clear local minimum from 390 to 750 nm, and its place is only rough.", "The lowest plasmon is taken as the first energy at which ε₁ rises through zero with an ε₂ under 2, or under 5 if that zero is sharp. The strongest peak of energy loss can lie far higher. Over 8 eV ε₁ often grazes zero, so the plasmon can be many eV wide, and another zero could have counted. Its energy hasn't been tested against measurement."], "values": {"unscreened_plasma_energy_of_free_electrons_eV": 3.97, "least_unscreened_plasma_energy_over_polarisations_eV": 2.27, "polarisation_of_plasmon_and_onset": "along c", "lowest_plasmon_eV": 16.08, "interband_onset_eV": null, "reflectance_percent": {"450 nm": 42, "550 nm": 43, "633 nm": 41, "650 nm": 42}, "permittivity_at_633_nm": {"ε1": 5.9, "ε2": 13}, "dip_in_reflectance": {"wavelength_nm": 610, "reflectance_percent": 40}, "interband_ε2": {"0.5 eV": 11, "0.75 eV": 21, "1 eV": 30, "1.25 eV": 17, "1.5 eV": 14, "2 eV": 12, "3 eV": 15, "5 eV": 12}, "colour_CIELAB": {"L*": 71, "a*": -3, "b*": 0, "C*": 3}, "sunlight_absorbed_by_an_opaque_piece_percent": 51, "daylight_through_a_10_nm_film_percent": 31, "width_of_hyperbolic_range_eV": 0.0, "absorption_of_a_small_sphere_in_water_um2_per_um3": {"400 to 700 nm": 12, "700 to 1350 nm": 7.4}, "mean_interband_ε2_from_800_to_2500_nm": 20}, "structure": {"cell": {"a": 4.013, "b": 10.085, "c": 3.767}, "sites": [["Sc", "4c", 0, 0.1364, 0.25], ["Ge", "4c", 0, 0.4102, 0.25]], "relaxed_in": "r²SCAN", "starting_structure": "a calculated one from the Materials Project"}, "ground_state": {"method": "r²SCAN", "program": "dft", "energy_above_hull_meV_per_atom": 0, "magnetic_order": "none"}, "notes_on_the_results": {"notes": ["The free electrons' plasma energy is 3.97 eV (2.3 along a, 3.1 along b and 5.7 along c). The plasmon is given for light polarised along c, where the crystal conducts best. That polarisation's ε₁ first rises through zero at 1.34 eV, but with an ε₂ of 11 that is too damped to count as a plasmon. The lowest zero that is sharp, or has little loss, is the plasmon at 16.08 eV.", "Up to 8 eV, the mean ε₂ of the transitions between bands has local peaks of 31 at 1.0 eV and 16 at 3.2 eV. For light polarised along c, the ε₂ of the transitions between bands is already over 1 at 0.3 eV, the lowest energy that is looked at, so no onset is given. A clear window, in which it stays under 1 just above the plasmon, is looked for only where the plasmon lies under 5 eV.", "The absorption of a small sphere of it in water has no strong, clear peak between 0.5 and 5 eV, but rises to 44 μm² per μm³ by 5 eV. The sphere's plasmon needs ε₁ near −3.5 and a small ε₂.", "From 0.38 eV to 1.50 eV, ε₁ is negative for one polarisation and positive for another, and that is the widest of several such stretches. But to count as hyperbolic it has to be larger in size than ε₂ in both, and no such range is 0.05 eV wide. Within that stretch it comes nearest at 0.66 eV, where ε is 20 + 22i along a, 29 + 29i along b and −53 + 17i along c."]}, "run_times": {"this_property": ["r²SCAN single point with independent-particle optics (4 atoms, 864 k-points, 33 empty bands): 9.6 min on 4 vCPUs (AMD EPYC)."]}}